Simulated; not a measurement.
{"formula": "Rh4PdZn5", "space_group": "P4/mmm", "property": "Bader charges", "method": {"name": "r²SCAN, with Bader's analysis of the density", "program": "our DFT code", "known_error": "In our tests on over 100 crystals, our DFT code's and VASP's mean charges of an element differed by 0.01 e in the median, and by about 0.3 e at most, in perchlorates, where our DFT code's match a calculation with all the electrons."}, "notes": ["A Bader charge is not an oxidation state: in a salt it's usually smaller, and in an alloy it also counts how the atoms share the space.", "Our own script averages the atoms' charges, and gives any maximum of the density on a bond between two like atoms of a non-metal or metalloid to those atoms.", "Electrons between the atoms, as in an electride, count as an atom's unless the density has a maximum there."], "values": {"mean_charges_e": {"Rh": -0.48, "Pd": -0.43, "Zn": 0.47}, "mean_basin_volumes_Å3": {"Rh": 16.2, "Pd": 16.5, "Zn": 10.6}}, "structure": {"cell": {"a": 2.994, "c": 14.954}, "sites": [["Rh", "2g", 0, 0, 0.2018], ["Rh", "2g", 0, 0, 0.4011], ["Pd", "1a", 0, 0, 0], ["Zn", "1d", 0.5, 0.5, 0.5], ["Zn", "2h", 0.5, 0.5, 0.1045], ["Zn", "2h", 0.5, 0.5, 0.3016]], "relaxed_in": "r²SCAN", "starting_structure": "a calculated one from the Alexandria database"}, "ground_state": {"method": "r²SCAN", "program": "our DFT code", "energy_above_hull_meV_per_atom": 1, "magnetic_order": "none"}, "run_times": {"this_property": ["Our DFT code, r²SCAN single point with Bader charges (10 atoms, 676 k-points): 28 s on 4 vCPUs (AMD EPYC)."]}}